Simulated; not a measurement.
{"defect": "interstitial H", "place": "4.3 Å into the amorphous HfO₂ from interface 1, the upper cation-terminated (001) face of InP under HfO₂", "stack": "HfO₂ on In-terminated InP(001)", "series": ["interstitial H in a stack of HfO₂ on In-terminated InP(001), by its depth at interface 2, the lower cation-terminated (001) face of InP under HfO₂"], "model": "The clean cell has 221 atoms and is 11.8 × 11.8 Å in the plane. It repeats 16 Å of InP and 12 Å of amorphous HfO₂, with no vacuum. The cell is a periodic stack of 16 Å of InP(001), at its own r²SCAN lattice in the plane, and 12 Å of amorphous HfO₂, of about 9.7 g/cm³. The channel's two faces have 36 In–O and 2 In–H bonds. Two of the crystal's own bonds beside them have opened. The film has just enough oxygen to close every shell. The learned potentials NEP89 and PET-MAD melted the film and cooled it over about 160 ps, with restraints that kept the faces' chosen bonds, the layers and a small dipole, and kept it from crystallising. It was chosen from several such quenches for a clean gap and a weak field in the channel, in r²SCAN. r²SCAN made and undid 24 defects in it, to let it settle, and relaxed its atoms and its period. A real interface has many local structures, and this is only one model.", "method": "Plane-wave PAW DFT in our DFT code, with waves that fade out about a cutoff of 510 eV and end at 561, the one k-point (¼, ¼, ¼) and 0.01 eV of Gaussian smearing. The meta-GGA r²SCAN and the screened hybrid HSE06 each relaxed all the atoms, at a fixed lattice. The learned potential PET-MAD, which knows no charge, relaxed 70 starts near this site and proposed 24 forms. Rough neutral single points, and then the relaxed states' orbitals, suggested which charges could be stable with the Fermi level between about -1.6 and 2.9 eV on HSE06's scale below. No charge past ±4 was tried, nor past ±2 in a cell that differs from the clean one only by an O atom or an added H. r²SCAN relaxed the likeliest forms, and some that were built by rule, with the charge +1, 0 or −1. In each charge that it held, it also relaxed any new form among the lowest two that another learned potential found from those forms and 32 or more distortions. That search had two rounds, whose starts and forms are counted together, repeats included. The second had more and other distortions, and handed up to twice as many forms to r²SCAN. HSE06 relaxed the lowest of them and further starts, with the charge +1, 0 or −1. Each charge's lowest state was then solved again, in every functional, with a free spin and a search for lower electronic states. A charge counts only if it stays at the defect. Its periodic images are removed by this study's own solution of Komsa and Pasquarello's model, with a Gaussian charge and a fitted dipole between layers of calculated permittivity, lined up at the far atoms. As a check, HSE06 relaxed each state again in a cell of twice the area, without that search. A layer's band edges are calculated apart, in the same functional on a k-mesh, and lined up by the potential at its inner atoms. They are the bulk material's, and lack a thin layer's confinement, though a monolayer's are those of the lone sheet. A crystal's have r²SCAN's shift from spin–orbit coupling, which nothing else has, and a glass's lie in the tails of its bands. No energy has vibrations or temperature.", "known_errors": "Against 10 measured levels of dangling bonds at Si and SiC under SiO₂, HSE06 was 0.58 eV off on average (28% of the gap). That failed our check, as it did no better between like cases than predicting no change. On Si its +1/0 levels were on average 0.31 eV too low (28%), and its 0/−1 levels 0.13 eV too high (12%). On SiC those of a C adatom over a second-layer C, which may not be the measured centre, were 2.01 eV too high (62%). Against 46 measured levels of main-group defects in bulk crystals, placed in the middle of such stacks' channels, HSE06 gave a value for 43, and was 0.13 eV off on average (7% of the gap). That missed our marks, but beat predicting no change between like cases. Against 24 measured levels of transition metals placed likewise, HSE06 was 0.18 eV off on average (13% of the gap). That passed our check. Against 9 measured levels in insulators, which are less surely assigned, HSE06 gave a value for 7, and was 0.54 eV off on average (8% of the insulator's calculated gap), mostly too low. That missed our marks, but beat predicting no change between like cases. Against 36 measured valence offsets at insulators, HSE06 was 0.73 eV off on average (36% of their size), mostly too low. That missed our marks, but beat predicting no change between like cases. HSE06's isotropic hyperfine couplings were a median of 22% from 9 measured ones. That missed our marks, but beat predicting no change between like cases. This stack's HSE06 barrier for holes from InP into amorphous HfO₂, as a mean over its interfaces, is 0.15 eV (8%) under one laboratory's measurement. This stack's HSE06 barrier for electrons from the valence edge of InP into amorphous HfO₂, as a mean over its interfaces, is 0.01 eV (0%) over one laboratory's measurement. A 4×4 k-mesh moved r²SCAN's formation energies of seven defects by up to 0.03 eV (about 1%) in a stack on Si that is 12 Å wide, and a Si vacancy's by 0.18 eV (about 5%) in one of 11 Å. The search for forms had one round unless the method says two, and it can miss a lower one, above all in a glass. After one round, a harder search put some charge over 0.1 eV lower in r²SCAN in 18 of 70 random defects, by 0.55 eV on average (19% of those formation energies) and up to 1.3. After two, a third round did so in 8 of 50 others, by 0.47 eV on average (23% of those formation energies) and up to 1.0. A state with fewer than two unpaired electrons had our DFT code's light search for lower electronic states, and its standard one lowered none of 180 such states. In 139 defects, VASP's r²SCAN levels on the same structures differed by 0.02 eV on average (0.8% of the first layer's HSE06 gap).", "notes": ["In HSE06 these atoms have left their sites in the clean stack, by up to 2.7 Å: in charge +1, O132. The energies and levels of such a charge include that rearrangement.", "The defect may have further levels in its own layer's wider gap, since a charge whose orbital lies in the bands of InP can't be kept on it here.", "In charge −1 it lies 3.2 Å into the amorphous HfO₂ from interface 1, the upper cation-terminated (001) face of InP under HfO₂.", "At a level outside the gap of InP, one of the two charges would in time give its carrier to those bands. It stays at the defect here, since this thin cell's gap is wider or its own atoms hold it."], "conventions": "Edges, levels and orbitals count from each functional's own valence edge of InP, where that layer comes nearest to the defect. A formation energy has the Fermi level there, and exchanges atoms with H₂ molecules. Atoms keep their numbers in the clean stack. The near atoms' places count from the defect's centre, with z across the layers. Each is at its periodic image nearest that, so a bond may cross the cell's edge. An IAO charge is an atom's charge in our DFT code's intrinsic atomic orbitals. A distortion includes any shift of whole layers against each other, which so small a cell can exaggerate.", "band_edges_eV": {"HSE06": {"InP": {"valence": 0.0, "conduction": 1.32}, "amorphous HfO₂": {"valence": -1.66, "conduction": 3.89}}, "HISS": {"InP": {"valence": 0.0, "conduction": 1.7}, "amorphous HfO₂": {"valence": -2.07, "conduction": 4.29}}, "TASK": {"InP": {"valence": 0.0, "conduction": 1.78}, "amorphous HfO₂": {"valence": -1.24, "conduction": 4.07}}, "r²SCAN": {"InP": {"valence": 0.0, "conduction": 1.0}, "amorphous HfO₂": {"valence": -1.19, "conduction": 3.25}}, "G₀W₀ from HSE06, in the bulk crystal, on HSE06's scale, with no like correction to the defect's levels": {"known_error": "G₀W₀'s edges aren't shown to be better than the hybrids'. It has no vertex terms or vibrations, its gap of Si is 1.41 eV, or 26% over the 1.12 measured at room temperature, and a start from r²SCAN made seven crystals' gaps 6 to 15% narrower.", "InP": {"valence": -0.57, "conduction": 0.9}}}, "lowest held charges as the Fermi level rises through the gap of InP": {"HSE06": ["+1"], "HISS": ["+1"], "TASK": ["+1"], "r²SCAN": ["+1"]}, "charge_transition_levels": [{"charges": "+1/−1", "eV": {"HSE06": 2.06, "HISS": 2.23, "TASK": 1.89, "r²SCAN": 1.71}, "against InP": {"over the conduction edge": ["HSE06", "HISS", "TASK", "r²SCAN"]}, "in_HSE06": {"both_charges_can_be_the_lowest": true, "mass_weighted_distortion_angstrom_root_u": 19.4, "note": "The two charges differ in their bonds, so the distortion and any relaxation energy include that rebonding, which may have a barrier.", "from the edges of InP, eV": {"over_valence": 2.06, "under_conduction": -0.74}, "from the edges of amorphous HfO₂, eV": {"over_valence": 3.72, "under_conduction": 1.83}, "eV in a cell of twice the area": 2.04}}], "charge_states": [{"charge": "+1", "formation_energy_eV": {"HSE06": -1.65, "HISS": -1.83, "r²SCAN": -1.31}, "in_HSE06": {"net_spin_moment_mu_B": 0, "atoms": [{"atom": "H222", "bonds_angstrom": {"O132": 0.964}, "iao_charge": 0.38}, {"atom": "In6", "bonds_angstrom": {"H110": 1.729, "O103": 2.166, "P14": 2.508, "P15": 2.545}, "bond_angles_degrees": [93.0, 103.2, 109.2, 114.0, 117.1, 120.2], "iao_charge": 0.52, "iao_charge_in_the_clean_stack": 0.56}, {"atom": "O171", "bonds_angstrom": {"Hf184": 1.992, "Hf218": 2.046}, "bond_angles_degrees": [122.5], "iao_charge": -0.78, "iao_charge_in_the_clean_stack": -0.78}, {"atom": "In83", "bonds_angstrom": {"O137": 2.149, "O140": 2.232, "O89": 2.352, "P80": 2.608, "P73": 2.825}, "iao_charge": 0.89, "iao_charge_in_the_clean_stack": 0.94}, {"atom": "O95", "bonds_angstrom": {"Hf220": 2.066, "Hf161": 2.166, "Hf191": 2.181}, "bond_angles_degrees": [97.1, 99.2, 104.8], "iao_charge": -0.78, "iao_charge_in_the_clean_stack": -0.81}, {"atom": "O121", "bonds_angstrom": {"Hf180": 2.077, "Hf168": 2.15, "Hf197": 2.195}, "bond_angles_degrees": [99.1, 127.1, 132.5], "iao_charge": -0.8, "iao_charge_in_the_clean_stack": -0.81}, {"atom": "Hf130", "bonds_angstrom": {"O158": 2.073, "O154": 2.094, "O167": 2.102, "O129": 2.104, "O139": 2.145, "O108": 2.249}, "iao_charge": 1.62, "iao_charge_in_the_clean_stack": 1.61}, {"atom": "O132", "bonds_angstrom": {"H222": 0.964, "Hf220": 2.199, "Hf196": 2.302, "Hf213": 2.36}, "bond_angles_degrees": [96.9, 102.4, 103.3, 103.4, 121.6, 131.6], "iao_charge": -0.75, "iao_charge_in_the_clean_stack": -0.75}], "new_bonds_angstrom": {"O94–Hf220": 2.43, "O132–Hf196": 2.3, "O132–Hf213": 2.36, "O132–H222": 0.96, "O209–Hf210": 2.25}, "broken_bonds_angstrom": {"In6–O171": 2.74, "In83–O95": 2.57, "O121–Hf130": 2.86, "O132–Hf168": 3.54, "O132–Hf212": 3.78, "Hf143–O175": 3.18, "O200–Hf220": 3.38}, "largest_move_of_a_host_atom_angstrom": {"within 5 Å": 2.7, "beyond": 0.39}, "included_correction_for_periodic_images_eV": 0.01, "near_atoms_angstrom": {"H222": [0.0, 0.0, 0.0], "O132": [-0.02, 0.18, -0.95], "O160": [-0.68, -2.2, -0.35], "O114": [0.91, 0.64, 2.16], "O172": [2.42, 0.52, 0.32], "O198": [-2.45, -0.68, 0.5], "Hf196": [-1.88, -1.0, -1.63], "Hf213": [2.25, 0.03, -1.57], "Hf220": [-0.63, 2.13, -1.74], "O146": [0.89, 2.77, -0.52], "O177": [-2.3, 2.01, -0.33], "O208": [1.88, -2.04, -1.39], "Hf181": [2.4, -0.82, 1.85], "O147": [-0.6, -1.65, 2.61], "Hf168": [1.7, 2.32, 1.29], "O209": [-1.72, 0.81, -2.74], "Hf212": [-2.82, 1.07, 1.42], "O129": [0.75, 3.82, 2.42], "Hf191": [2.3, 3.18, -2.43], "O95": [0.21, 3.64, -2.87], "O140": [-2.26, 3.51, -2.14], "O121": [3.09, 2.41, 2.93], "O167": [1.22, 1.59, 4.61], "Hf161": [-0.01, 5.43, -1.66], "Hf197": [3.65, 0.96, 4.48], "Hf130": [1.06, 3.68, 4.49], "O89": [-3.59, 2.41, -4.13], "In83": [-1.9, 4.04, -4.28], "Hf180": [4.11, 4.14, 2.4], "O158": [-0.95, 3.89, 4.96], "P73": [-0.17, 2.79, -6.13], "O137": [-1.45, 5.81, -3.15], "Hf184": [-1.65, -0.77, 6.61], "O139": [2.94, 4.65, 4.18], "Hf218": [-4.92, 0.19, 5.65], "O108": [1.15, 3.21, 6.69], "O171": [-3.34, 0.21, 6.96], "O154": [0.88, 5.59, 5.34], "P80": [-2.96, 5.38, -6.25], "H110": [-4.33, -2.52, 7.85], "O103": [-6.09, 0.25, 7.31], "In6": [-5.06, -1.15, 8.6], "P14": [-3.71, 0.34, 10.1], "P15": [5.04, -2.57, 9.83]}}, "change of HSE06's formation energy in a cell of twice the area, eV": 0.01, "higher_forms_without_the_electronic_search": {"r²SCAN": [{"eV_higher": 0.22, "net_spin_moment_mu_B": 0, "new_bonds_angstrom": {"O94–Hf220": 2.4, "O132–Hf196": 2.21, "O132–Hf213": 2.22, "O160–H222": 1.01, "Hf196–H222": 2.29, "O209–Hf210": 2.22}, "broken_bonds_angstrom": {"O132–Hf168": 3.65, "O132–Hf212": 3.86, "Hf143–O175": 3.15, "O200–Hf220": 3.47}}, {"eV_higher": 0.38, "net_spin_moment_mu_B": 0, "new_bonds_angstrom": {"O132–H222": 0.97}}, {"eV_higher": 0.65, "net_spin_moment_mu_B": 0, "new_bonds_angstrom": {"O147–H222": 0.97, "Hf148–O206": 2.59}}]}}, {"charge": "−1", "formation_energy_eV": {"HSE06": 2.46, "HISS": 2.64, "r²SCAN": 2.11}, "in_HSE06": {"net_spin_moment_mu_B": 0, "atoms": [{"atom": "H222", "bonds_angstrom": {"Hf220": 2.175, "Hf196": 2.256, "Hf213": 2.294}, "bond_angles_degrees": [97.3, 118.1, 135.6], "iao_charge": -0.34}, {"atom": "O200", "bonds_angstrom": {"Hf161": 2.109, "Hf149": 2.131, "Hf192": 2.295}, "bond_angles_degrees": [103.8, 126.5, 127.8], "iao_charge": -0.82, "iao_charge_in_the_clean_stack": -0.84}, {"atom": "Hf220", "bonds_angstrom": {"O209": 1.978, "O146": 2.046, "O132": 2.09, "H222": 2.175, "O95": 2.188, "O177": 2.204, "O140": 2.253}, "iao_charge": 1.4, "iao_charge_in_the_clean_stack": 1.41}], "new_bonds_angstrom": {"Hf196–H222": 2.26, "O209–Hf210": 2.24, "Hf213–H222": 2.29, "Hf220–H222": 2.17}, "broken_bonds_angstrom": {"O200–Hf220": 2.97}, "largest_move_of_a_host_atom_angstrom": {"within 5 Å": 0.88, "beyond": 0.24}, "included_correction_for_periodic_images_eV": 0.04, "near_atoms_angstrom": {"H222": [-0.03, 0.27, -1.14], "O160": [-0.67, -2.06, -0.34], "O172": [2.19, 0.5, 0.3], "O132": [-0.71, 2.03, 0.81], "O198": [-2.42, -0.51, 0.55], "O114": [0.94, 0.64, 2.38], "Hf196": [-1.91, -0.88, -1.61], "Hf213": [2.2, 0.03, -1.63], "Hf220": [-0.89, 2.27, -1.26], "Hf168": [1.28, 2.27, 1.21], "O146": [1.04, 2.73, -0.77], "Hf181": [2.37, -0.77, 1.87], "O208": [1.84, -2.05, -1.45], "O147": [-0.62, -1.57, 2.68], "O209": [-1.79, 1.0, -2.49], "Hf212": [-2.59, 1.28, 1.53], "O177": [-2.88, 2.09, -0.34], "O95": [-0.06, 3.59, -2.8], "O140": [-2.49, 3.67, -1.99], "O200": [-1.26, 4.92, 0.01], "Hf149": [-3.29, 4.25, -0.01], "Hf161": [-0.11, 5.46, -1.66], "Hf192": [-0.08, 5.76, 1.79]}}, "change of HSE06's formation energy in a cell of twice the area, eV": -0.03, "higher_forms_without_the_electronic_search": {"r²SCAN": [{"eV_higher": 0.41, "net_spin_moment_mu_B": 0, "new_bonds_angstrom": {"Hf181–H222": 1.99, "Hf183–H222": 2.4, "Hf213–H222": 2.02}}, {"eV_higher": 0.44, "net_spin_moment_mu_B": 0, "new_bonds_angstrom": {"In1–O141": 2.3, "Hf148–H222": 2.09, "Hf212–H222": 1.93, "Hf219–H222": 2.15}, "broken_bonds_angstrom": {"O141–Hf219": 2.99, "O167–Hf197": 2.84}}]}}], "charges_tried_and_not_held": {"HSE06": {"0": "a hole lay in the stack's own filled states, wholly or in part"}, "r²SCAN": {"0": "an electron lay in the stack's own empty states, wholly or in part"}}, "agreement_of_the_functionals": {"formation_energies_of_one_sign": "2 of 2"}, "run_times": ["r²SCAN relaxation in our DFT code (221 atoms): 172 s on 16 vCPUs (AMD EPYC).", "search of the defect's forms with the learned potential PET-MAD, 2 runs (222 atoms): 281 to 367 s each on 16 vCPUs (AMD EPYC).", "r²SCAN single point with a search for lower states in our DFT code (221 atoms): 195 s on 32 vCPUs (AMD EPYC).", "r²SCAN rough single points on the proposed forms in our DFT code, 3 runs (222 atoms): 251 to 309 s each on 16 vCPUs (AMD EPYC 9755, Intel Xeon).", "r²SCAN relaxation in our DFT code, 26 runs (221 to 222 atoms): 14 to 40 s each on one H100.", "relaxations with a learned potential, and not DFT, 4 runs (222 atoms): 8 to 19 s each on one shared H100.", "r²SCAN single point with a search for lower states in our DFT code, 3 runs (222 atoms): 18 s each on one H100.", "HSE06 relaxation in our DFT code (221 atoms): 416 s on 32 vCPUs (AMD EPYC).", "HSE06 single point with a search for lower states in our DFT code (221 atoms): 71 s on one H200.", "HSE06 relaxation in our DFT code, 6 runs (222 to 443 atoms): 23 to 124 s each on one H100.", "HSE06 single point with a search for lower states in our DFT code, 2 runs (222 atoms): 71 s each on one H100.", "HISS single point with a search for lower states in our DFT code, 2 runs (222 atoms): 87 to 89 s each on one H100.", "HISS single point with a search for lower states in our DFT code (221 atoms): 102 s on one H200.", "TASK single point with a search for lower states in our DFT code, 2 runs (222 atoms): 20 s each on one H100.", "TASK single point with a search for lower states in our DFT code (221 atoms): 180 s on 32 vCPUs (AMD EPYC)."]}